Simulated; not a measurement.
{"formula": "AgGaTe3", "space_group": "C2/c", "property": "effective masses", "method": {"name": "r²SCAN+rVV10 without spin–orbit coupling or phonons, as the bare bands' conductivity masses, averaged over each edge's carriers at 300 K", "program": "The DFT code and BoltzTraP2 26.3.1"}, "notes": ["A carrier's mass is the harmonic mean over directions.", "The distance to the next band is the least at one k-point, among the states within 0.1 eV of the edge.", "Coordinates of k are in the reciprocal axes of the conventional cell.", "The remaining notes are on the crystal's structure and ground state.", "r²SCAN+rVV10 puts Cu's and Ag's filled d levels too high, so such a compound's gap is typically 0.6 to 1.1 eV too narrow, and can close."], "caution": "Some of these results are doubtful; see the notes after them.", "structure": {"cell": {"a": 11.852, "b": 13.356, "c": 7.411, "beta": 103.7}, "sites": [["Ag", "8f", 0.1329, 0.1535, 0.2988], ["Ga", "4e", 0, 0.498, 0.25], ["Ga", "4e", 0, 0.8349, 0.25], ["Te", "8f", 0.1149, 0.2853, 0.5688], ["Te", "8f", 0.1212, 0.3885, 0.0395], ["Te", "8f", 0.1368, 0.0461, 0.9883]], "relaxed_in": "r²SCAN+rVV10", "starting_structure": "a calculated one from the Alexandria database"}, "values": {"electron_mass_mₑ": 0.41, "electron_masses_by_direction_mₑ": {"at 16° from [10−1]": 0.22, "at 10° from [101]": 0.45, "along b": 1.8}, "electron_density_of_states_mass_mₑ": 1.3, "effective_density_of_conduction_states_at_300_K_per_cm3": 3.5e+19, "conduction_bottom_at": "near k = (1, 0, −0.44)", "distance_to_the_next_conduction_band_eV": 0.0, "hole_mass_mₑ": 0.33, "hole_masses_by_direction_mₑ": {"at 9° from the normal to the bc plane": 0.16, "at 9° from c": 0.39, "along b": 3.6}, "hole_density_of_states_mass_mₑ": 0.87, "effective_density_of_valence_states_at_300_K_per_cm3": 2e+19, "valence_top_at": "zone-boundary point k = (0, 1, 0)", "distance_to_the_next_valence_band_eV": 0.42}, "ground_state": {"method": "r²SCAN+rVV10", "program": "dft", "energy_above_hull_meV_per_atom": 88, "magnetic_order": "none"}, "notes_on_the_results": {"notes": ["HSE06 puts the valence top near k = (0, 0.22, 0), so the holes' masses may differ from these.", "The gap of these bands, 0.11 eV, is well under HSE06's with spin–orbit coupling, 0.39, so a light band's mass is probably too light.", "The remaining notes are on the crystal's structure and ground state.", "The ground state's band edges weren't searched for again with spin–orbit coupling, so its gap with that may be too wide."], "on_the_method": {"known_error": "These bands' gap is far from HSE06's, which our tests don't cover, and a light band's mass can then be off by a factor of two or more."}}, "run_times": {"this_property": ["r²SCAN+rVV10 single point with band energies, 7 runs (20 atoms, 48 k-points): from 17 s (bands at 1 k-point) to 2.4 min (bands at 224 k-points) on 16 vCPUs, summing to 7.2 min.", "BoltzTraP2, band interpolation and Boltzmann transport (20 atoms, 6 bands, 745 irreducible k-points): 14 s on 4 vCPUs (Intel Xeon).", "Together these used 1.9 vCPU-hours."]}}